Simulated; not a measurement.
{"formula": "Rb3Ag2CrBr9", "space_group": "P-3m1", "property": "magnetic ground state among collinear orders", "method": {"name": "r²SCAN+U+rVV10 (U = 1 eV on Cr)", "program": "dft", "known_error": "On oxides and halides with a U in our tests, it told rightly whether a magnet has a net moment or is an antiferromagnet in 158 of 184, missed measured ordered moments by 0.3 μB on average, and gave an order to 10 of 11 that really have none. Its competing phases and elements may have used any of our builds. Put on one zero, their energies agreed within 0.13 meV per atom in nine of ten, but about one magnetic run in fifty ended in another state."}, "notes": ["The moments are spins alone, and a site's is that within a sphere whose radius is about 0.4 of its atom's shortest bond.", "A label such as Br1 counts that element's sites, in the structure's order.", "Moments that are too large can reverse the polarisation's sign, as they do in iron."], "caution": "Some of these results are doubtful; see the notes after them.", "values": {"magnetic_order": "ferromagnetic", "kind_of_order_is_decided_in_this_method": true, "net_moment_μB_per_formula_unit": 3.99, "magnetisation_T": 0.1, "site_moments_μB": {"Ag": 0.14, "Cr": 3.03, "Br1": 0.12}, "spin_polarisation_at_fermi_level_percent": -64, "list_of_orders": [{"order": "parallel spins", "energy_meV_per_magnetic_atom": 0}, {"order": "spins opposed in 2/3 of the Cr–Cr pairs at 7.49 Å and all at 9.24 Å", "energy_meV_per_magnetic_atom": 30}, {"order": "spins opposed in 1/3 of the Cr–Cr pairs at 7.49 Å and none at 9.24 Å", "energy_meV_per_magnetic_atom": 32}, {"order": "spins opposed in 2/3 of the Cr–Cr pairs at 7.49 Å and none at 9.24 Å", "energy_meV_per_magnetic_atom": 37}]}, "structure": {"cell": {"a": 7.492, "c": 9.243}, "sites": [["Rb", "1a", 0, 0, 0], ["Rb", "2d", "1/3", "2/3", 0.3292], ["Ag", "2d", "1/3", "2/3", 0.8326], ["Cr", "1b", 0, 0, 0.5], ["Br", "3e", 0.5, 0, 0], ["Br", "6i", 0.1594, 0.8406, 0.6574]], "relaxed_in": "r²SCAN+U+rVV10 (U = 1 eV on Cr)", "starting_structure": "a calculated one from the Alexandria database"}, "ground_state": {"method": "r²SCAN+U+rVV10", "program": "dft", "energy_above_hull_meV_per_atom": 25}, "notes_on_the_results": {"notes": ["By their coarse meshes of k-points, the list's energies can be several meV off.", "The polarisation is averaged over about 0.1 eV, and is negative since it favours the minority spin.", "This is the lowest state found from nine collinear starts. The list's distances and energies, per Cr, are from rougher runs with fewer k-points, on the structure relaxed from parallel spins. With the full k-points, and relaxed only where that promised a gain, the best other state lies 27 meV per Cr higher. The list leaves out further states, from +39 up.", "The Cr ions lie on a symmetry axis and, by a rough count from the net moment, may have their d level partly filled. Uniform strains that split it led to no clearly lower state, but no run started from a Jahn–Teller distortion that alternates from ion to ion. So r²SCAN+U+rVV10 could have missed a gap that needs such a distortion, or an order of the orbitals or charges.", "The electrons with a U may settle in several states, and this is the lowest that a search found in this cell.", "The ground state's Fermi level lies about 0.2 eV below a gap of about 0.6 eV, with 1 hole between them for every 15 atoms. The majority spin has a gap of 0.84 eV, with the Fermi level within 0.05 eV of its lower edge.", "The crystal comes out as a metal with its U, which suits insulators: a U favours moments, and an order of charges or orbitals that would open a gap can be missed."]}}